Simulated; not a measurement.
{"formula": "YAg3F6", "space_group": "R-3c", "property": "infrared spectrum", "method": {"name": "r²SCAN, from the harmonic vibrations at Γ and the Born charges", "program": "dft", "known_error": "In our tests of r²SCAN on 200 measured infrared and Raman lines of 41 crystals, half of the frequencies were within 1.6% and nine in ten within 7%, soft ones worst, but no intensity was compared with a measurement."}, "notes": ["By symmetry, the optical modes are 4A1g + 9Eg, seen in Raman spectra alone; 5A2u + 10Eu, seen in infrared spectra alone; and 5A1u + 5A2g, seen in neither.", "Only a few kinds of bond are examined in naming a mode's motion, so it may also stretch others.", "The lines are at their harmonic, transverse frequencies, and a negative one is imaginary. Stability away from Γ wasn't calculated. Intensities are areas, averaged over directions and for a mole of the formula as it's written. A relative one has the largest as 100, and is null where symmetry forbids the line. Brackets give the direction of the field that is absorbed. Only the main shares of the kinetic energy are given.", "The remaining notes are on the crystal's structure and ground state.", "r²SCAN puts Cu's and Ag's filled d levels too high, so such a compound's gap is typically 1 to 2 eV too narrow, and can close."], "caution": "Some of these results are doubtful; see the notes after them.", "structure": {"cell": {"a": 10.989, "c": 9.246}, "sites": [["Ag", "18e", 0.3159, 0, 0.25], ["Y", "6b", 0, 0, 0], ["F", "36f", 0.1039, 0.1968, 0.381]], "relaxed_in": "r²SCAN", "starting_structure": "a calculated one from the Alexandria database"}, "values": {"infrared_active_lines": 15, "strongest_line_cm-1": null, "as_calculated_for_the_unstable_structure": {"strongest_line_cm-1": 366, "its_intensity_km_per_mol": 596, "total_intensity_km_per_mol": 2257, "highest_polar_longitudinal_frequency_cm-1": 465, "lines": [{"frequency_cm-1": -34, "symmetry": "Eu (⊥ c)", "relative_intensity": 2, "raman_active": false, "kinetic_energy": "F 54%, Ag 43%"}, {"frequency_cm-1": 16, "symmetry": "A2g", "relative_intensity": null, "raman_active": false, "kinetic_energy": "Ag 87%"}, {"frequency_cm-1": 23, "symmetry": "A2u (∥ c)", "relative_intensity": 15, "raman_active": false, "kinetic_energy": "Ag 49%, F 48%"}, {"frequency_cm-1": 31, "symmetry": "A1u", "relative_intensity": null, "raman_active": false, "kinetic_energy": "Ag 71%, Y 21%"}, {"frequency_cm-1": 35, "symmetry": "Eg", "relative_intensity": null, "raman_active": true, "kinetic_energy": "F 79%, Ag 21%"}, {"frequency_cm-1": 45, "symmetry": "A2u (∥ c)", "relative_intensity": 4, "raman_active": false, "kinetic_energy": "Ag 40%, F 30%, Y 30%"}, {"frequency_cm-1": 45, "symmetry": "Eu (⊥ c)", "relative_intensity": 0, "raman_active": false, "kinetic_energy": "Ag 91%"}, {"frequency_cm-1": 51, "symmetry": "A1g", "relative_intensity": null, "raman_active": true, "kinetic_energy": "Ag 94%"}, {"frequency_cm-1": 54, "symmetry": "Eg", "relative_intensity": null, "raman_active": true, "kinetic_energy": "Ag 78%, F 22%"}, {"frequency_cm-1": 59, "symmetry": "Eg", "relative_intensity": null, "raman_active": true, "kinetic_energy": "Ag 89%"}, {"frequency_cm-1": 69, "symmetry": "A2g", "relative_intensity": null, "raman_active": false, "kinetic_energy": "F 84%, Ag 16%"}, {"frequency_cm-1": 72, "symmetry": "Eu (⊥ c)", "relative_intensity": 24, "raman_active": false, "kinetic_energy": "F 51%, Ag 45%"}, {"frequency_cm-1": 90, "symmetry": "A1u", "relative_intensity": null, "raman_active": false, "kinetic_energy": "F 44%, Y 35%, Ag 21%"}, {"frequency_cm-1": 91, "symmetry": "Eg", "relative_intensity": null, "raman_active": true, "kinetic_energy": "F 52%, Ag 48%"}, {"frequency_cm-1": 100, "symmetry": "A2u (∥ c)", "relative_intensity": 4, "raman_active": false, "kinetic_energy": "F 47%, Y 27%, Ag 26%"}, {"frequency_cm-1": 118, "symmetry": "A2g", "relative_intensity": null, "raman_active": false, "kinetic_energy": "Ag 68%, F 32%"}, {"frequency_cm-1": 119, "symmetry": "Eu (⊥ c)", "relative_intensity": 0, "raman_active": false, "kinetic_energy": "F 63%, Y 28%"}, {"frequency_cm-1": 147, "symmetry": "A1g", "relative_intensity": null, "raman_active": true, "kinetic_energy": "F 95%"}, {"frequency_cm-1": 149, "symmetry": "Eu (⊥ c)", "relative_intensity": 6, "raman_active": false, "kinetic_energy": "F 57%, Y 37%"}, {"frequency_cm-1": 158, "symmetry": "Eg", "relative_intensity": null, "raman_active": true, "kinetic_energy": "F 56%, Ag 44%"}, {"frequency_cm-1": 166, "symmetry": "Eu (⊥ c)", "relative_intensity": 0, "raman_active": false, "kinetic_energy": "Y 43%, F 38%, Ag 19%"}, {"frequency_cm-1": 194, "symmetry": "A1u", "relative_intensity": null, "raman_active": false, "kinetic_energy": "F 77%, Y 15%"}, {"frequency_cm-1": 222, "symmetry": "A1g", "relative_intensity": null, "raman_active": true, "kinetic_energy": "F 100%", "motion": "stretches Ag–F"}, {"frequency_cm-1": 224, "symmetry": "A2g", "relative_intensity": null, "raman_active": false, "kinetic_energy": "F 72%, Ag 28%", "motion": "stretches Ag–F"}, {"frequency_cm-1": 237, "symmetry": "Eg", "relative_intensity": null, "raman_active": true, "kinetic_energy": "F 98%", "motion": "stretches Ag–F"}, {"frequency_cm-1": 241, "symmetry": "Eg", "relative_intensity": null, "raman_active": true, "kinetic_energy": "F 84%, Ag 16%", "motion": "stretches Ag–F"}, {"frequency_cm-1": 273, "symmetry": "Eu (⊥ c)", "relative_intensity": 81, "raman_active": false, "kinetic_energy": "F 75%, Ag 22%", "motion": "stretches Ag–F"}, {"frequency_cm-1": 277, "symmetry": "A2u (∥ c)", "relative_intensity": 23, "raman_active": false, "kinetic_energy": "F 74%, Ag 21%", "motion": "stretches Ag–F"}, {"frequency_cm-1": 286, "symmetry": "Eu (⊥ c)", "relative_intensity": 0, "raman_active": false, "kinetic_energy": "F 92%", "motion": "stretches Ag–F"}, {"frequency_cm-1": 309, "symmetry": "A1u", "relative_intensity": null, "raman_active": false, "kinetic_energy": "F 96%", "motion": "stretches Ag–F"}, {"frequency_cm-1": 345, "symmetry": "A1u", "relative_intensity": null, "raman_active": false, "kinetic_energy": "F 75%, Y 25%", "motion": "stretches Y–F"}, {"frequency_cm-1": 348, "symmetry": "A2u (∥ c)", "relative_intensity": 36, "raman_active": false, "kinetic_energy": "F 79%, Y 19%", "motion": "stretches Y–F"}, {"frequency_cm-1": 366, "symmetry": "Eu (⊥ c)", "relative_intensity": 100, "raman_active": false, "kinetic_energy": "F 71%, Y 29%", "motion": "stretches Y–F"}, {"frequency_cm-1": 371, "symmetry": "Eu (⊥ c)", "relative_intensity": 82, "raman_active": false, "kinetic_energy": "F 73%, Y 27%", "motion": "stretches Y–F"}, {"frequency_cm-1": 409, "symmetry": "Eg", "relative_intensity": null, "raman_active": true, "kinetic_energy": "F 99%", "motion": "stretches Y–F and Ag–F"}, {"frequency_cm-1": 417, "symmetry": "Eg", "relative_intensity": null, "raman_active": true, "kinetic_energy": "F 99%", "motion": "stretches Y–F and Ag–F"}, {"frequency_cm-1": 489, "symmetry": "A1g", "relative_intensity": null, "raman_active": true, "kinetic_energy": "F 100%", "motion": "stretches Y–F and Ag–F"}, {"frequency_cm-1": 489, "symmetry": "A2g", "relative_intensity": null, "raman_active": false, "kinetic_energy": "F 98%", "motion": "stretches Y–F and Ag–F"}]}}, "ground_state": {"method": "r²SCAN", "program": "dft", "energy_above_hull_meV_per_atom": 113, "magnetic_order": "none"}, "notes_on_the_results": {"notes": ["The second strongest line, at 371 cm⁻¹, is 82% as strong as the strongest, so a small error could make them change places. No line or strength counts as a value, since the structure is unstable.", "The Born charges, as means over directions and each element's atoms, are 1.26 for Ag, 3.82 for Y and −1.27 for F. A line's dipole needn't follow from the mean Born charges, since their principal values run from 0.89 to 1.71 for Ag and from −1.77 to −0.79 for F.", "An imaginary frequency means that in r²SCAN the crystal would distort along that vibration. Moving the atoms along the vibration at 34i cm⁻¹ would lower the space group to Cc or C2, or further, depending on how its components are combined.", "The remaining notes are on the crystal's structure and ground state.", "The crystal's relaxation moved far from the starting structure."]}, "run_times": {"this_property": ["r²SCAN DFPT Γ-point phonons, permittivity and Born charges with their ground state (20 atoms, 54 k-points, further k-points of its own for the field's response): 2.0 min on 16 vCPUs (Intel Xeon)."]}}